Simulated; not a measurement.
{"formula": "Sr5V3O12(O2)", "space_group": "P6_3/m", "property": "core-level shift in X-ray photoemission", "of": {"line": "V 2p", "reference": "vanadium, in space group 229"}, "method": {"name": "r²SCAN without spin–orbit coupling, with a core electron taken out of one atom in a supercell of 88 atoms, and the valence electrons relaxed (ΔSCF). Our own script subtracts the reference crystal's result", "program": "VASP 6.6.1", "known_error": "Our only tests on magnets were ten lines of Fe, Co, Ni, NiO, Co₃Sn₂S₂, CuBi₂O₄ and VN (to which r²SCAN gives moments), of which divalent Cu's lay 1.5 eV below the measured one, and the others from 0.7 below to 0.4 above, while in ionic oxides without moments most lines were about 1 eV too high."}, "notes": ["A positive shift is a higher binding energy than the reference's. The initial-state part is from the level's depth in the ground state, and the screening part is positive where the hole is screened less well than in the reference. Satellites, vibrations and surfaces are left out.", "The level's depth is from the crystal's own cell, and the screening part from two runs of the supercell with the same settings, with the hole and without. There the hole's atom is a species of its own, and the others may have softer PAW files.", "The reference was calculated at its measured structure.", "The remaining notes are on the crystal's structure and ground state.", "r²SCAN can give a metal moments that are too large, or that the real one lacks, and can choose the wrong order."], "caution": "Some of these results are doubtful; see the notes after them.", "values": {"binding_energy_from_the_fermi_level_eV": 514.94, "binding_energy_shift_eV": 2.84, "initial_state_part_eV": 1.18, "screening_part_eV": 1.66, "counted_from": "the Fermi level", "reference_counted_from": "the Fermi level"}, "structure": {"cell": {"a": 10.075, "c": 7.379}, "sites": [["Sr", "4f", "1/3", "2/3", 0.0013], ["Sr", "6h", 0.0067, 0.2504, 0.25], ["V", "6h", 0.4015, 0.3695, 0.25], ["O", "4e", 0, 0, 0.0897], ["O", "6h", 0.1637, 0.68, 0.25], ["O", "6h", 0.5286, 0.127, 0.25], ["O", "12i", 0.0937, 0.3457, 0.5663]], "relaxed_in": "r²SCAN", "starting_structure": "a guess, made by putting other elements into another crystal's structure, and relaxing or resizing it with learned potentials"}, "ground_state": {"method": "r²SCAN", "program": "our DFT code", "energy_above_hull_meV_per_atom": 0, "magnetic_order": "ferromagnetic", "kind_of_order_is_decided_in_this_method": false}, "notes_on_the_results": {"notes": ["The spins were started in the crystal's ferromagnetic order. The reference, vanadium, is calculated with no moments allowed, so any shift includes what the moments themselves do. The hole changes its atom's valence moment from 0.0 to 0.3 μB. A real line then has satellites, and this is the energy of its best screened part.", "A magnetic oxide or halide that has no gap here may be a false metal, whose orbitals can rearrange throughout the supercell once the hole lowers the symmetry, and so make the hole too cheap. A cell of 44 atoms gives the same cost within 0.1 eV, which shows no sign of such a rearrangement. It doesn't tell whether the real crystal has a gap.", "The crystal has too few states at the Fermi level to take the hole's electron, so the supercell is left charged, with no correction for that. The energies may be too low by 0.1 to 0.3 eV.", "The remaining notes are on the crystal's structure and ground state.", "The magnetic order is undecided, since the runs disagree on how the lowest states rank.", "The crystal's O₂ or O₃ groups have unpaired electrons, which r²SCAN spreads into a band. The superoxides of K, Rb and Cs are really insulators (Kováčik et al., 2012, arXiv:1206.1423), and this crystal may well be one too."]}, "run_times": {"this_property": ["VASP, r²SCAN ground state with its core levels, 2 runs: 14 s (1 atom, 25×25×25 k-mesh) and 36 min (44 atoms, 175 k-points, spin-polarised) on 16 vCPUs (AMD EPYC).", "VASP, r²SCAN ΔSCF core-level binding energy from a ground state and a core-hole run, 4 runs: from 2.9 min (27 atoms, 4×4×4 k-mesh) to 5.5 h (88 atoms, 3×3×3 k-mesh, spin-polarised) on 16 vCPUs, summing to 9.0 h.", "Together these used 154 vCPU-hours.", "Its runs, timed or not, include those on its reference."]}}